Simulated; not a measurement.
{"formula": "ScNiAl3", "space_group": "P2_1/m", "property": "Bader charges", "method": {"name": "r²SCAN, with Bader's analysis of the density", "program": "our DFT code", "known_error": "In our tests on over 100 crystals, our DFT code's and VASP's mean charges of an element differed by 0.01 e in the median, and by about 0.3 e at most, in perchlorates, where our DFT code's match a calculation with all the electrons."}, "notes": ["Sites are numbered by element in the order of the structure's list, and are given only where an element's atoms differ by 0.05 e or more.", "A Bader charge is not an oxidation state: in a salt it's usually smaller, and in an alloy it also counts how the atoms share the space.", "Our own script averages the atoms' charges, and gives any maximum of the density on a bond between two like atoms of a non-metal or metalloid to those atoms.", "Electrons between the atoms, as in an electride, count as an atom's unless the density has a maximum there."], "caution": "The crystal's structure or ground state is in some doubt; see the notes after the results.", "structure": {"cell": {"a": 6.437, "b": 3.9, "c": 6.661, "beta": 105.16}, "sites": [["Sc", "2e", 0.1993, 0.25, 0.175], ["Ni", "2e", 0.4625, 0.25, 0.7405], ["Al", "2e", 0.0845, 0.25, 0.6563], ["Al", "2e", 0.6523, 0.25, 0.4816], ["Al", "2e", 0.6632, 0.25, 0.093]], "relaxed_in": "r²SCAN", "starting_structure": "a calculated one from the Alexandria database"}, "values": {"mean_charges_e": {"Sc": 1.46, "Ni": -3.78, "Al": 0.77}, "charges_of_unlike_sites_e": {"Al1": 0.06, "Al2": 1.32, "Al3": 0.94}, "mean_basin_volumes_Å3": {"Sc": 12.7, "Ni": 27.8, "Al": 13.4}}, "ground_state": {"method": "r²SCAN", "program": "our DFT code", "energy_above_hull_meV_per_atom": 49, "magnetic_order": "none"}, "notes_on_the_results": {"notes": ["The remaining notes are on the crystal's structure and ground state.", "Another structure of this formula, one built by analogy with a form of YNiAl₃, in space group Pnma, lies 13 meV per atom below the crystal."]}, "run_times": {"this_property": ["Our DFT code, r²SCAN single point with Bader charges (10 atoms, 560 k-points): 11 s on 16 vCPUs (AMD EPYC)."]}}